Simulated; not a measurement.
{"formula": "Ca5SnS6", "space_group": "C2/m", "property": "large polarons", "method": {"name": "r²SCAN, by Fröhlich's model and Feynman's solution of it, from the band masses, the Born charges and the vibrations at Γ", "program": "dft", "known_error": "In our tests on six simple semiconductors and halides, the electrons' coupling lay within 20% of the value that follows from measurements in five (listed by Devreese, arXiv:cond-mat/0004497) and was half of it in CuCl (whose measured phonon we took from memory), and holes, edges of d or f bands and compounds of Pb, Bi or Po weren't tested."}, "notes": ["Spin–orbit coupling is left out. Where an edge is made of the levels of Sn, other than s levels, it can change that carrier's mass severalfold, and the other values change with the mass.", "Masses are in electron masses, at the polar phonons' energy from each band edge, and α is the Fröhlich coupling. The model leaves out short-range forces, which can trap a carrier whatever its α.", "Here k is in the reciprocal vectors of the cell that is given.", "The remaining notes are on the crystal's structure and ground state.", "The gap in r²SCAN is typically 20 to 30% too narrow, by our tests."], "structure": {"cell": {"a": 7.02, "b": 12.158, "c": 7.015, "beta": 109.49}, "sites": [["Ca", "2a", 0, 0, 0], ["Ca", "4g", 0, 0.3351, 0], ["Ca", "4h", 0, 0.1672, 0.5], ["Sn", "2d", 0, 0.5, 0.5], ["S", "4i", 0.2454, 0, 0.7534], ["S", "8j", 0.2462, 0.1694, 0.247]], "relaxed_in": "r²SCAN", "starting_structure": "a calculated one from the Alexandria database"}, "values": {"electron_frohlich_coupling": null, "electron_polaron_binding_meV": null, "electron_polaron_mass_m_e": null, "hole_frohlich_coupling": 4.48, "hole_polaron_binding_meV": 167, "hole_polaron_mass_m_e": null, "mean_longitudinal_polar_phonon_meV": 35}, "ground_state": {"method": "r²SCAN", "program": "dft", "energy_above_hull_meV_per_atom": 33, "magnetic_order": "none"}, "notes_on_the_results": {"notes": ["ε∞ is 5.50 and ε₀ is 18.2, and 1/ε∞ − 1/ε₀, as a mean over directions, is 0.127. The longitudinal polar modes that screen most lie between 12 and 41 meV. One mean stands for them only roughly.", "Electrons, at the zone-boundary point k = (0, 1, 0): the conductivity mass is 0.46, and α uses ⟨√m⟩² = 0.50. Summed over the polar modes, α is 1.81, and with a mean phonon of 35 meV the length √(ħ/2mω) is 14.8 Å. The polaron is bound by 64.5 meV, and its mass is 0.67. With the band's anisotropy, the coupling adds to the polaron's mass, to first order, as α = 2.04 would in a round band. By direction and band, the masses run from about 0.33 to 1.4 or more, so one mass stands for them only roughly. None of these numbers for the electrons counts as a value, since in r²SCAN another valley at the zone-boundary point k = (0.5, 0.5, −0.5), or a flat stretch of the band, lies within 0.05 eV of their edge, and the model leaves that out.", "Holes, at the zone-boundary point k = (0, 0, 0.5): the conductivity mass is 2.5, and α uses ⟨√m⟩² = 3.1. Summed over the polar modes, α is 4.48, and with a mean phonon of 35 meV the length √(ħ/2mω) is 6.0 Å. The polaron is bound by 167 meV, and its mass is 11. With the band's anisotropy, the coupling adds to the polaron's mass, to first order, as α = 5.98 would in a round band. By direction and band, the masses run from about 1.2 to 25 or more, so one mass stands for them only roughly. The polaron's mass counts as no value, since at so strong a coupling it rises steeply with any error in α, and the carrier may trap itself.", "Each band within 0.12 eV of an edge is calculated out to 0.4 Å⁻¹ from it, and interpolated smoothly between the calculated directions. The conductivity mass is from the carriers' mean squared speed in those bands, by Boltzmann's weights. Their kT is set to two fifths of the phonons' energy, so that a parabolic band's current would be carried at that energy.", "For the coupling and the range of masses, a band is taken as a parabola in each direction, which understates α and the polaron's mass where it flattens further out. Where it doesn't reach the phonons' energy, the parabola is fitted where it comes nearest to that, and is rough. In the coupling, a split-off band counts by its Boltzmann factor at 300 K, or is left out if it's over 0.04 eV away and flat in some direction. A polaron's mass is the conductivity mass times the factor that Feynman's whole solution gives for the ellipsoid that best fits its band."]}, "run_times": {"this_property": ["r²SCAN DFPT Γ-point phonons, permittivity and Born charges with their ground state (12 atoms, 4×4×4 k-mesh, further k-points of its own for the field's response): 26 s on 16 vCPUs (AMD EPYC).", "r²SCAN single point with band energies, 2 runs (12 atoms, 36 k-points, bands at 105 k-points): 11 to 16 s each on 16 vCPUs (AMD EPYC).", "r²SCAN single point with band energies, 2 runs (12 atoms, 36 k-points, bands at 7 k-points): 10 to 11 s each on 4 vCPUs (AMD EPYC).", "r²SCAN single point with band energies (12 atoms, 36 k-points, bands at 169 k-points): 44 s on 4 vCPUs (Intel Xeon).", "Together these used 18 vCPU-minutes."]}}